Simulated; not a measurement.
{"material": "amorphous Ni₈₄P₁₆", "nominal_atomic_percent": {"Ni": 84, "P": 16}, "how_its_cells_were_made": "The learned potential PET-MAD-S 1.6 cooled 6 melts of about 100 atoms (starting temperature 1500 to 1700 K) at 17 to 18 K/ps, with its pressure corrected to DFT's, to 45% of their starting temperature, and then to 300 K in a few ps. VASP, in r²SCAN at one k-point, with collinear spin from a ferromagnetic start, then relaxed each glass's atoms and volume at 0 K. So fast a quench leaves more disorder than a real glass has, and the composition may really crystallise or unmix.", "cell": "Number 2 of 6. One cell's values scatter about the glass's.", "atoms_in_the_cell": {"Ni": 84, "P": 16}, "structure": {"method": "A learned potential's quench, relaxed in r²SCAN by VASP.", "cubic_cell_side_angstrom": 10.253, "positions_angstrom": {"Ni": [[6.64, 9.91, 5.83], [7.41, 4.06, 6.84], [3.71, 3.32, 0.16], [1.4, 6.02, 7.0], [5.87, 9.91, 8.1], [0.57, 7.06, 4.66], [9.05, 0.61, 1.48], [1.88, 1.55, 8.96], [2.94, 0.63, 0.56], [2.37, 8.38, 3.2], [6.52, 5.78, 2.56], [0.48, 2.69, 4.79], [8.45, 5.9, 4.54], [1.41, 9.42, 9.17], [7.71, 9.7, 9.83], [5.23, 7.54, 1.53], [9.3, 6.72, 2.36], [6.14, 3.26, 1.35], [0.72, 0.2, 5.08], [9.87, 8.86, 0.49], [4.66, 9.01, 4.55], [9.89, 5.1, 0.58], [0.05, 2.79, 2.19], [9.02, 9.17, 5.94], [3.19, 0.99, 4.33], [6.06, 5.16, 4.95], [0.4, 2.22, 7.15], [3.77, 6.01, 7.33], [7.25, 8.09, 7.53], [2.67, 2.83, 5.96], [4.55, 6.71, 3.68], [8.49, 5.77, 8.54], [0.58, 3.1, 10.01], [2.38, 3.26, 3.42], [7.8, 2.07, 2.99], [9.39, 6.94, 6.63], [5.0, 3.77, 6.68], [5.35, 9.44, 0.16], [4.6, 2.96, 4.4], [2.75, 5.84, 9.62], [8.8, 1.34, 5.53], [5.43, 7.24, 6.1], [3.88, 8.89, 6.85], [1.24, 7.05, 1.37], [3.95, 2.17, 8.08], [7.95, 9.95, 3.73], [1.54, 0.79, 2.63], [3.19, 8.22, 0.29], [6.62, 0.7, 1.48], [2.34, 0.59, 6.85], [8.41, 4.39, 2.45], [2.31, 5.91, 3.38], [4.03, 9.83, 2.29], [1.2, 8.5, 6.76], [1.87, 4.62, 1.37], [5.66, 0.86, 3.78], [4.18, 2.0, 2.16], [2.92, 7.23, 5.36], [10.25, 9.14, 2.94], [3.6, 4.96, 5.13], [9.77, 0.95, 9.42], [6.05, 5.82, 8.15], [8.51, 3.58, 4.72], [8.84, 3.17, 8.47], [3.71, 10.13, 8.78], [4.78, 7.77, 8.73], [4.33, 4.54, 2.49], [6.75, 7.71, 4.09], [8.17, 0.44, 7.63], [8.46, 2.87, 0.59], [6.42, 3.67, 9.22], [7.72, 8.46, 1.67], [6.33, 1.93, 7.61], [4.69, 1.0, 6.15], [6.66, 2.28, 5.34], [6.8, 7.39, 9.88], [0.21, 4.85, 3.43], [7.48, 5.2, 0.45], [9.84, 4.49, 6.47], [9.38, 8.68, 8.37], [5.1, 5.47, 0.24], [0.5, 6.88, 9.17], [2.19, 3.87, 8.13], [5.28, 1.51, 9.95]], "P": [[8.84, 7.01, 0.19], [2.56, 7.67, 8.33], [7.37, 6.19, 6.44], [2.56, 9.35, 5.13], [2.06, 2.47, 1.32], [0.25, 4.76, 8.58], [0.15, 0.12, 7.42], [7.46, 1.57, 9.48], [1.58, 9.3, 1.28], [3.4, 6.31, 1.5], [9.73, 1.11, 3.51], [1.45, 4.68, 5.22], [6.01, 9.23, 2.73], [4.34, 4.4, 8.67], [6.43, 3.68, 3.45], [8.92, 7.97, 4.15]]}}, "density": {"method": "The volume that VASP's r²SCAN gave after the learned potential's quench.", "known_error": "Against 31 measured amorphous metals it was 3% high on average, and its root-mean-square error in a change was 9%.", "g_per_cm3": 8.36}}